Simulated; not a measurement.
{"formula": "Sc3PdS", "space_group": "Cmcm", "property": "orbital make-up of the electronic states", "method": {"name": "r²SCAN, with Löwdin's projections of the states", "program": "our DFT code", "known_error": "In our tests on 61 crystals, our DFT code and VASP agreed within 0.05 eV on a centre and 1 point on a share nine times in ten, but another choice of orbitals often changes a share by 10 to 60% of itself, and typically moves a centre by 0.1 eV, or by 0.3 for an early metal's d and 0.7 for a metal's p."}, "notes": ["Our DFT code projects the states on free atoms' orbitals, made orthogonal by Löwdin's method, and our own script averages over energy, so counts and shares are approximate.", "A shell's centre is the mean energy of the middle 80% of its filled states, over all its element's atoms, and its marks are the means around their 10% and 90% points. Its count includes its share of the bonds, so a formally empty shell has one too.", "Energies are from the Fermi level, and states are counted down to −12 eV, or −17 for Sc 3d and S 3p. A shell may have gaps between its marks, so its centre is a mean and needn't be a level. Weight in a distant band can pull a mark far out, and the centre too.", "Densities of states are of both spins, and are converged to about 5%, except beside narrow peaks and in dips. Those at the Fermi level are averaged over about 0.1 eV, so beside a steep edge they take in its tail.", "The rest of the states lies in shells that aren't named, such as most elements' outer s, or in no orbital, as between the atoms. Most metals' empty p shells aren't projected on, so their neighbours' counts and shares take in part of that weight.", "The d shell of Sc is wide enough to take in part of the neighbours' states, so its weight in the filled states and at the Fermi level can be too high."], "structure": {"cell": {"a": 3.535, "b": 11.79, "c": 9.572}, "sites": [["Sc", "4c", 0, 0.0729, 0.25], ["Sc", "8f", 0, 0.354, 0.0749], ["Pd", "4c", 0, 0.7469, 0.25], ["S", "4a", 0, 0, 0]], "relaxed_in": "r²SCAN", "starting_structure": "a calculated one from the Open Quantum Materials Database"}, "values": {"filled_shells": {"Sc 3d": {"electrons_per_atom": 1.8, "centre_eV": -1.89, "lower_mark_eV": -5.8, "upper_mark_eV": -0.2}, "Pd 4d": {"electrons_per_atom": 9.2, "centre_eV": -3.57, "lower_mark_eV": -4.1, "upper_mark_eV": -3.2}, "S 3p": {"electrons_per_atom": 4.7, "centre_eV": -5.22, "lower_mark_eV": -6.1, "upper_mark_eV": -3.5}}, "states_at_the_fermi_level_per_eV_per_atom": 0.63, "mean_states_per_eV_per_atom_in_ranges_from_the_fermi_level": {"−1.5 to 0 eV": 0.64, "−0.3 to 0 eV": 0.72, "0 to 0.3 eV": 0.83, "0 to 1.5 eV": 0.84}, "shares_at_the_fermi_level_percent": {"Sc 3d": 81, "Pd 4d": 3, "S 3p": 1, "the rest": 15}, "states_at_the_fermi_level_per_eV_per_atom_of_its_element": {"Sc 3d": 0.85, "Pd 4d": 0.1, "S 3p": 0.031}}, "ground_state": {"method": "r²SCAN", "program": "our DFT code", "energy_above_hull_meV_per_atom": 41, "magnetic_order": "none"}, "notes_on_the_results": {"notes": ["Within 1.5 eV of the Fermi level the density of states, per eV and atom and averaged over about 0.1 eV, is highest (1.26) at +1.15 eV. Within 1.5 eV of the Fermi level it is lowest (0.16) at the lower end of that range."]}, "run_times": {"this_property": ["Our DFT code, r²SCAN single point with density of states (10 atoms, 484 k-points, 2,527-point k-mesh for the density of states): 37 s on 16 vCPUs (AMD EPYC)."]}}